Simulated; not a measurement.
{"formula": "Zn0.25Mg0.75V2O4", "space_group": "I4_1/a", "property": "random alloy", "of": {"alloy": "Zn1-xMgxV2O4", "x": 0.75}, "method": {"name": "r²SCAN+U (U = 1 eV on V) on a special quasirandom cell of 112 atoms, at 0 K and without the entropy of mixing; the gap is HSE06's without spin–orbit coupling, from that cell's highest filled level to its lowest empty one", "program": "The DFT code, and icet 4.0 for the arrangement", "known_error": "In our tests on seven magnetic oxides of Ti or V, HSE06's gap was 0.9 to 2.2 eV wider than the measured one."}, "notes": ["The gap is that of one small arrangement, whose outermost levels may lie on a few atoms, so it can differ in a larger cell.", "In our tests two codes' mixing energies differed by up to 1.3 meV per atom, which here would be 0.05 eV in the interaction parameter.", "r²SCAN+U can choose the wrong magnetic order for an end member, or give one to a crystal that really has none.", "The cell holds only 4 Zn atoms, so it is a rough stand-in for a random alloy.", "The distances are means over each shared site's 4 nearest atoms.", "The formation energy is relative to hcp Mg, hcp Zn, V's fitted energy and O₂'s fitted energy."], "caution": "Some of these results are doubtful; see the notes after them.", "values": {"band_gap_eV": 2.79, "mixing_energy_meV_per_atom": -0.3, "interaction_parameter_eV_per_shared_site": -0.012, "formation_energy_eV_per_atom": -2.61, "net_spin_moment_μB_per_atom": 0.0, "mean_sizes_of_spin_moments_in_atomic_spheres_μB": {"V": 1.5}, "density_g_per_cm3": 4.45, "volume_Å3_per_atom": 10.68, "volume_above_vegards_law_percent": 0.0, "mean_nearest_neighbour_distances_Å": {"Zn–O": 1.97, "Mg–O": 1.97}}, "structure": {"origin_choice": 2, "cell": {"a": 5.989, "c": 8.337}, "sites": [[{"Zn": 0.25, "Mg": 0.75}, "4a", 0, 0.25, 0.125], ["V", "8d", 0, 0, 0.5], ["O", "16f", 0.0081, 0.0191, 0.7397]], "relaxed_in": "r²SCAN+U", "starting_structure": "one between the relaxed ZnV2O4 and MgV2O4, both begun in the structure of ZnV2O4, which is a measured one from the Crystallography Open Database"}, "ground_state": {"method": "r²SCAN+U", "program": "dft", "energy_above_hull_meV_per_atom": 0}, "notes_on_the_results": {"notes": ["The cell's spins were started in the antiferromagnetic order that was found for MgV2O4, with its ions' orbitals filled as in the end members. No other start was tried, so a lower state may exist, and a real alloy's spins may be disordered. The mixing energy is taken from each end member's own lowest state, which for ZnV2O4 is antiferromagnetic.", "The structure is the supercell's average, in ZnV2O4's symmetry, and the atoms lie up to 0.01 Å from its sites. A learned potential took the relaxation's first steps, and DFT finished it.", "Another structure of this formula, one built by analogy with a form of Li₃ZnV₈O₁₆, in space group C222, is level with the crystal, and has nearly the same volume."]}, "run_times": {"this_property": ["r²SCAN+U single point (14 atoms, 4×4×4 k-mesh, spin-polarised): 6 s on 4 vCPUs (AMD EPYC 9R45).", "r²SCAN+U search for the lowest filling of the orbitals, 6 runs (spin-polarised, light settings): from 15 s to 10 min (both of those: 28 atoms, 8 k-points) on 4 vCPUs (Intel Xeon), summing to 23 min.", "r²SCAN+U single point, 15 runs: from 5 s (14 atoms, 4×4×4 k-mesh, light settings) to 64 s (14 atoms, 4×4×4 k-mesh, spin-polarised) on 4 vCPUs, summing to 6.3 min.", "r²SCAN+U single point (28 atoms, 32 k-points, spin-polarised, light settings): 12 s on 16 vCPUs (AMD EPYC).", "r²SCAN+U relaxation, 3 runs (14 atoms, 5×5×5 k-mesh, spin-polarised): from 17 s (3 steps) to 49 s (10 steps) on 4 vCPUs (Intel Xeon), summing to 1.8 min.", "r²SCAN+U relaxation, 2 runs (spin-polarised, 2 steps): 4 s (14 atoms, 288 k-points) and 4 s (28 atoms, 150 k-points) on one H100 GPU.", "r²SCAN+U relaxation (28 atoms, 36 k-points, spin-polarised, 9 steps): 30 s on 16 vCPUs (Intel Xeon).", "r²SCAN+U single point with band energies, 3 runs (28 atoms, 150 k-points, spin-polarised): from 41 s (bands at 10 k-points) to 87 s (bands at 54 k-points) on 4 vCPUs (AMD EPYC 9R45), summing to 2.9 min.", "The learned potential PET-OMat, first guess at the structure, which DFT may not use (28 atoms): 9 s on 4 vCPUs (AMD EPYC).", "r²SCAN+U single point, 11 runs (28 atoms): from 18 s (36 k-points, light settings) to 90 s (36 k-points, spin-polarised) on 4 vCPUs (Intel Xeon), summing to 9.8 min.", "r²SCAN+U single point, 18 runs (spin-polarised): from 6 s (28 atoms, 36 k-points, light settings) to 22 min (112 atoms, 60 k-points) on 16 vCPUs, summing to 29 min.", "r²SCAN+U relaxation, 6 runs (spin-polarised): from 27 s (28 atoms, 36 k-points, 6 steps) to 12 min (112 atoms, 12 k-points, 7 steps) on 16 vCPUs (Intel Xeon), summing to 15 min.", "r²SCAN+U single point with band energies, 5 runs (spin-polarised): from 31 s (28 atoms, 150 k-points, bands at 25 k-points) to 24 min (112 atoms, 60 k-points, bands at 49 k-points) on 16 vCPUs (Intel Xeon), summing to 62 min.", "The learned potential PET-OMat, relaxations of the shaken end members, with the choice of their supercell (112 atoms): 62 s on 4 vCPUs (AMD EPYC).", "icet and the learned potential PET-OMat, search for a special quasirandom structure, and its relaxation to start DFT from (112 atoms): 39 s on 4 vCPUs (AMD EPYC).", "HSE06 single point with band energies (112 atoms, 4 k-points, bands at 2 k-points, spin-polarised): 7.5 min on 32 vCPUs (Intel Xeon).", "Together these used 36 vCPU-hours and 8 s of an H100.", "Its runs, timed or not, include those on its pure end members."]}}